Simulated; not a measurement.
{"material": "amorphous Al₅₅Ti₃₀Y₁₅ oxide", "nominal_atomic_percent": {"Al": 20.75, "O": 62.26, "Ti": 11.32, "Y": 5.66}, "how_its_cells_were_made": "The learned potential PET-MAD-S 1.6 cooled 6 melts of about 98 atoms (starting temperature 3300 to 3600 K) at 72 to 79 K/ps, with its pressure corrected to DFT's, to 45% of their starting temperature, and then to 300 K in a few ps. VASP, in r²SCAN+rVV10 without spin, then relaxed each glass's atoms and volume at 0 K. Springs kept the hot anions from pairing. So fast a quench leaves more disorder than a real glass has, and the composition may really crystallise or unmix.", "cell": "Number 5 of 6. One cell's values scatter about the glass's.", "atoms_in_the_cell": {"Al": 20, "O": 61, "Ti": 11, "Y": 6}, "structure": {"method": "A learned potential's quench, last relaxed in r²SCAN+rVV10 by our DFT code.", "cubic_cell_side_angstrom": 10.403, "positions_angstrom": {"Al": [[1.96, 7.92, 8.09], [1.13, 4.95, 4.49], [4.38, 8.46, 6.22], [5.62, 3.74, 6.23], [7.5, 8.22, 4.08], [2.09, 2.48, 3.53], [4.98, 3.44, 3.22], [10.31, 7.45, 5.45], [8.58, 9.57, 1.53], [1.35, 9.35, 0.58], [7.2, 8.01, 6.9], [2.66, 6.49, 0.22], [4.87, 8.4, 9.48], [2.08, 7.52, 2.98], [8.74, 10.35, 5.86], [3.23, 5.37, 6.6], [6.03, 10.39, 7.71], [4.54, 0.94, 4.98], [0.16, 1.73, 7.75], [9.88, 8.96, 8.22]], "O": [[9.58, 0.11, 7.48], [0.65, 3.28, 4.17], [7.04, 1.21, 8.54], [2.96, 9.03, 7.15], [5.89, 5.16, 5.29], [4.9, 8.44, 1.04], [5.52, 8.47, 7.65], [8.31, 8.14, 8.42], [8.81, 8.4, 5.31], [3.88, 7.37, 3.1], [4.11, 2.58, 10.07], [5.92, 6.92, 9.6], [6.31, 2.63, 2.36], [1.44, 3.12, 8.37], [2.19, 0.47, 10.31], [7.83, 0.75, 1.25], [1.43, 5.79, 2.96], [0.85, 8.77, 9.31], [2.84, 1.33, 4.56], [9.59, 6.64, 0.02], [9.7, 4.19, 1.37], [2.64, 4.56, 5.21], [5.03, 10.21, 9.28], [5.14, 2.71, 4.87], [8.4, 4.07, 4.8], [7.02, 5.65, 0.81], [4.14, 5.66, 0.64], [1.48, 5.22, 10.34], [3.95, 9.48, 4.8], [8.0, 9.63, 3.19], [3.94, 6.81, 5.85], [7.07, 3.74, 7.26], [7.78, 1.28, 4.99], [8.8, 2.32, 2.97], [1.57, 0.93, 7.13], [5.39, 5.12, 2.86], [5.58, 0.32, 3.6], [6.17, 7.93, 5.28], [10.17, 0.63, 4.93], [9.62, 2.05, 9.29], [7.8, 6.33, 6.69], [1.43, 1.83, 2.01], [9.46, 2.7, 6.7], [6.56, 7.19, 3.03], [2.47, 9.44, 2.42], [3.22, 7.65, 9.39], [4.81, 0.86, 6.76], [1.14, 8.05, 4.37], [9.19, 6.38, 2.77], [10.32, 5.7, 5.56], [1.99, 6.01, 7.74], [10.21, 9.95, 1.18], [4.33, 0.6, 1.51], [7.63, 8.42, 0.69], [7.25, 9.79, 6.61], [1.6, 7.56, 1.2], [9.47, 4.75, 8.27], [4.42, 4.33, 7.44], [3.44, 3.07, 2.54], [7.06, 3.31, 9.97], [0.46, 8.12, 6.98]], "Ti": [[9.44, 2.4, 4.77], [3.07, 1.75, 1.03], [5.57, 6.65, 1.43], [7.93, 7.08, 10.01], [5.21, 6.45, 4.34], [7.25, 1.11, 3.21], [8.03, 2.72, 8.55], [8.68, 4.84, 6.49], [4.22, 9.39, 2.68], [0.86, 4.75, 8.68], [10.38, 5.85, 1.55]], "Y": [[1.74, 10.01, 5.41], [9.89, 1.93, 1.08], [5.37, 4.65, 9.48], [3.21, 1.12, 8.37], [7.86, 4.53, 2.64], [6.04, 1.37, 0.21]]}}, "density": {"method": "The volume that VASP's r²SCAN+rVV10 gave after the learned potential's quench.", "known_error": "It was 4% from the measured density (root mean square) in 45 oxide glasses and dense films.", "g_per_cm3": 3.8}, "thermal_conductivity": {"method": "Calculated by the harmonic theory of Allen and Feldman, in r²SCAN+rVV10 without spin, by our plane-wave PAW DFT code. That relaxed the cell's atoms again at its volume, to 0.003 eV/Å, and found its force constants by perturbation theory, at 500 eV and Γ. They were interpolated to 4×4×4 wavevectors, with the long-ranged forces of the Born charges. A mode's diffusivity sums its couplings to the others by the heat flux, and we gave that sum's delta function a Gaussian's standard deviation of 1.4 meV, which is four spacings of the lower half of the modes. The modes have Bose–Einstein statistics, and the structure is frozen at every temperature. Anharmonicity, the long free paths of sound waves, any electrons' heat and a film's interfaces are left out.", "known_error": "It usually reads low, and it failed its check on films. For about 55 bulk oxide glasses at room temperature, it gave a median 0.8 of the measured value, and 0.65 to 1.1 for eight in ten. About a quarter of those were measured as diffusivities, which we multiplied by our own heat capacities. For 19 oxide and nitride films the median was 0.8 too, but that range was 0.5 to 1.6, and it predicted the changes between one laboratory's films no better than assuming none. In–Zn and In–Ga–Zn oxides read 0.45 to 0.75, and no oxide of Hf or Zr could be checked. Other temperatures are nearly unchecked, and the cold values can be much lower still, as Si₃N₄'s was at 100 K.", "at_300_k_w_per_m_k": 1.19, "along_x_y_and_z_at_300_k_w_per_m_k": [1.27, 1.17, 1.14], "by_temperature_w_per_m_k": {"100 K": 0.517, "150 K": 0.768, "200 K": 0.956, "250 K": 1.09, "300 K": 1.19, "400 K": 1.32, "500 K": 1.39, "600 K": 1.44}}, "dielectric_response": {"method": "Perturbation theory in r²SCAN+rVV10 by our DFT code, on a shifted 2×2×2 mesh, with the ions' part from the harmonic modes at Γ. One soft mode can dominate that part in a cell.", "known_error": "These weren't themselves checked against measurements. In 356 oxide cells both constants were a median 2% above those of a method in VASP, whose static constant erred by about 25% against measured oxides. That one was 1.6 to 1.8 times too high for five of nine films with much La or Zr, and only 0.4 to 0.6 of the four highest measured constants, those of Nb₂O₅, SrTa₂O₆, LaLuO₃ and a bismuth borate.", "electronic_dielectric_constant": 3.73, "static_dielectric_constant": 14.2, "mean_born_charges_e": {"Al": 2.95, "O": -2.13, "Ti": 4.35, "Y": 3.81}}, "run_times": ["r²SCAN+rVV10 relaxation, perturbation theory with a field and Allen–Feldman sums in our DFT code (98 atoms): 370 s on 16 vCPUs (AMD EPYC)."]}